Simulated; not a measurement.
{"formula": "Cs2UO2(P2O7)", "space_group": "Pmmn", "property": "point defect", "of": {"defect": "Ba on Cs's site", "site": ["Cs", "4e", 0.25, 0.0737, 0.4832]}, "method": {"name": "r²SCAN supercell at one k-point, searched from several starting structures in PBEsol, corrected for its size, and set against HSE06's band edges", "program": "VASP 6.6.1, with our DFT code for the band edges and the permittivity, and pydefect 0.10.1 for the correction"}, "notes": ["Charges from +1 to −1 were calculated, in a supercell of 112 atoms whose images lie 12.4 Å apart. There, at one mean-value k-point, away from Γ, VASP relaxed eleven defect structures with PBEsol, and then, with r²SCAN, the best at each charge that the defect held. A relaxation stops, often at its first step in the second functional, once it is predicted to gain under 4 meV more in the first or 8 meV in the second, and that gain is counted. One that runs out of steps may have up to 50 meV left. The size correction (after Kumagai and Oba) uses a static permittivity of 5.4 to 9.0 by axis. Of two sites it is on the one that is lowest at a charge of +1, by 0.23 eV in PBEsol. Its other charges were started only there, and on another site its levels may differ.", "The remaining notes are on the crystal's structure and ground state.", "Where empty 5f levels set the gap, that in r²SCAN can be far narrower than a hybrid functional's, and we haven't tested it against measurement.", "With spin–orbit coupling a gap in r²SCAN is usually too narrow, so it needn't be nearer the real one than the gap without."], "caution": "Some of these results are doubtful; see the notes after them.", "structure": {"origin_choice": 2, "cell": {"a": 12.691, "b": 12.835, "c": 6.192}, "sites": [["Cs", "4e", 0.25, 0.0737, 0.4832], ["Cs", "4f", 0.5719, 0.25, 0.4926], ["U", "4c", 0, 0, 0], ["P", "4e", 0.25, 0.6328, 0.9938], ["P", "4f", 0.1313, 0.25, 0.9879], ["O", "2a", 0.25, 0.25, 0.0862], ["O", "2b", 0.25, 0.75, 0.0909], ["O", "4e", 0.25, 0.6331, 0.754], ["O", "4f", 0.1325, 0.25, 0.7483], ["O", "8g", 0.0453, 0.0118, 0.7274], ["O", "8g", 0.0811, 0.1535, 0.0942], ["O", "8g", 0.1515, 0.5849, 0.1004]], "relaxed_in": "r²SCAN", "starting_structure": "a calculated one from the Materials Project"}, "values": {"host_band_gap_eV": 4.35, "stable_charges": [1, 0], "further_charges_may_be_stable": true, "transition_levels": [{"charges": "+1/0", "above_valence_band_eV": 2.93, "below_conduction_band_eV": 1.42, "kind": "electron localised at the defect"}], "formation_energy_with_fermi_level_at_valence_band_top_eV": {"+1": -2.47, "0": 0.46}, "formation_energy_with_fermi_level_in_mid_gap_eV": -0.29, "growth_for_these_energies": {"favours_the_defect": "most", "chemical_potentials_from_elements_at_0_K_eV": {"Ba": -5.17, "Cs": -2.23}, "in_equilibrium_with": ["solid CsUO₂(PO₄) from our own calculations", "solid Ba₃(PO₄)₂ from the Materials Project", "solid BaU(PO₄)₂ (structure by analogy)", "solid Cs₂U(PO₄)₂ (structure by analogy)"]}, "unpaired_electrons": {"+1": 0, "0": 1}, "capture_of_a_carrier": {"charge_before": 0, "captures": "hole", "zero_phonon_line_eV": 2.93, "relaxation_energy_eV": 0.88, "mean_phonon_energy_meV": 85, "huang_rhys_factor": null, "classical_barrier_to_nonradiative_capture_eV": 1.2, "emission_peak_if_radiative_eV": 2.05, "emission_width_at_300_K_eV": 0.67}}, "ground_state": {"method": "r²SCAN", "program": "our DFT code", "energy_above_hull_meV_per_atom": 0, "magnetic_order": "none"}, "notes_on_the_results": {"notes": ["Aligned by the mean electrostatic potential, HSE06's valence-band top lies 0.84 eV below r²SCAN's, and its conduction-band bottom 0.99 eV above r²SCAN's, whose gap is 2.52 eV with the supercell's settings. These values leave out spin–orbit coupling, which narrows the ground state's gap by 0.21 eV. Unless it is said below, a deep level stays put while those edges move, so its depth changes by that edge's shift.", "At the level (+1/0) the electron is localised on a single U (one with 6 O neighbours). Its energy is taken from the orbital that it fills, in the distorted cell with that orbital empty, since r²SCAN would spread it out, and moves with the conduction-band bottom from r²SCAN to HSE06. It isn't known whether the defect can turn negative, since no starting structure put a second electron into the first one's distortion.", "At a charge of +1, it has 10 O at 2.80 to 3.43 Å, where Cs had 10 O at 3.11 to 3.38 Å. At a charge of 0 the defect has the localised electron. 100% of its orbital is on one U. The U's 6 bonds to O, of 1.81 to 2.29 Å, lengthen by between 0.02 and 0.08 Å. Farther out, one Ba at 4.47 Å moves most, by 0.19 Å inwards.", "At a charge of 0 the defect can capture a hole from the valence-band top, which frees 2.93 eV. The atoms then move, by 4.2 amu^½ Å in mass-weighted distance, and give 0.88 eV to phonons, so the emission peaks at 2.05 eV. Of that relaxation, 0.34 eV is the correction for the cell's size, mostly for the ions' polarisation beyond it. The motion and its forces are only those within the cell. By the forces that set off that motion, the phonons' mean energy is 85 meV, and so the Huang–Rhys factor is 10. That makes the band 0.64 eV wide at half its height in the cold, and 0.67 eV at 300 K. The two states' parabolas cross 1.2 eV up, which is the classical barrier to capture without light. Any error in HSE06's gap passes into these energies. Stiff modes rule the phonons' mean energy, and far softer ones the atoms' motion, so that Huang–Rhys factor can't be trusted. The hole is taken from its band's edge, though by this method it first traps itself in this crystal, by 0.95 eV, which would lower the zero-phonon line by as much. In our tests in GaN, this method's emission peaks were 0.15 to 0.9 eV too low.", "Much of the conduction-band bottom lies on U, whose 5f levels r²SCAN misplaces, so the defect's levels are less sure than usual. At a charge of −1 the extra electrons spread widely from each of the search's usual starting structures that settled in PBEsol, whose conduction band lies too low. A DX centre isn't ruled out.", "These further numbers aren't settled. A state at a charge of 0 isn't counted, since some of the charge is in a band. If it is counted, then by r²SCAN's own states, at +1 and 0, without the trapped one, (+1/0) lies 0.26 eV below the conduction-band bottom. A carrier in a wide orbital is counted from its band edge there, and moves with it from r²SCAN to HSE06. The energy of so spread an electron depends on the cell. At its one k-point, the perfect crystal's lowest empty level lies 0.00 eV above the conduction-band bottom.", "By this method an electron also traps itself in the perfect crystal, by 0.92 eV, so no more than the rest of its depth binds it to the defect.", "O₂ is taken as no richer than at 1000 K and 1 bar, and all else is at 0 K. With the Fermi level less than 2.47 eV above the valence-band top its energy is below zero, so it would form until it had pushed the Fermi level back.", "Only the nearest neighbours are listed, so longer bonds may be left out. HSE06 often makes so wide a gap too narrow, by a few tenths of an eV or, in the widest, by over 2 eV, so levels may lie further from one edge or both than is given, and one just inside the true gap may be missed. The edges' error also passes into the formation energies of charged states, and of those with a shallow or localised carrier.", "The remaining notes are on the crystal's structure and ground state.", "The ground state's band edges weren't searched for again with spin–orbit coupling, so its gap with that may be too wide."], "on_the_method": {"known_error": "Twenty donors' levels were 0.15 eV from measured ones on average, but the seven deeper than 0.1 eV were 0.4 off and the worst 1.4; formation energies were 0.5 eV off for Schottky and Frenkel pairs, nearly all in halides, and a like calculation of neutral oxygen vacancies was 0.8 eV off."}}, "run_times": {"this_property": ["Our DFT code, r²SCAN single point (56 atoms, 12 k-points): 32 s on 4 vCPUs (AMD EPYC).", "Our DFT code, HSE06 single point with band energies (56 atoms, 6 k-points, bands at 1 k-point): 3.2 min on 32 vCPUs (AMD EPYC).", "Our DFT code, r²SCAN single point with band energies (56 atoms, 45 k-points, bands at 4 k-points): 20 s on 16 vCPUs (AMD EPYC).", "Our DFT code, r²SCAN DFPT Γ-point phonons, permittivity and Born charges with their ground state (56 atoms, 24 k-points, 96-point k-mesh for the field's response in a reduced basis): 73 min on 32 vCPUs (AMD EPYC).", "pydefect, finite-size charge corrections, 18 runs: 2 to 4 s each on 4 vCPUs, summing to 54 s.", "Its runs, timed or not, include those on the perfect crystal, and any on an element, but not those behind its hull of competing phases."]}}